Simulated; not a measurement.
{"formula": "SbTe", "space_group": "P-3m1", "property": "plasma frequency and Fermi velocity", "method": {"name": "r²SCAN+rVV10", "program": "The DFT code and BoltzTraP2 26.3.1", "known_error": "In our tests on 28 metals, its plasma frequencies missed the measured ones by 13% in the median and were mostly too high, most of all in the magnets Fe and FeSn, at 1.7 and 2.6 times the measured."}, "caution": "Some of these results are doubtful; see the notes after them.", "structure": {"cell": {"a": 4.296, "c": 24.321}, "sites": [["Sb", "2c", 0, 0, 0.1301], ["Sb", "2d", "1/3", "2/3", 0.2919], ["Sb", "2d", "1/3", "2/3", 0.5315], ["Te", "2c", 0, 0, 0.3619], ["Te", "2d", "1/3", "2/3", 0.0607], ["Te", "2d", "1/3", "2/3", 0.7888]], "relaxed_in": "r²SCAN+rVV10", "starting_structure": "a calculated one from the Materials Project"}, "values": {"plasma_frequency_eV": null, "rms_fermi_velocity_1e5_m_per_s": null, "resistivity_times_mean_free_path_1e-16_ohm_m2": null}, "ground_state": {"method": "r²SCAN+rVV10", "program": "dft", "energy_above_hull_meV_per_atom": 2, "magnetic_order": "none"}, "notes_on_the_results": {"notes": ["BoltzTraP2 interpolated the bands from 1117 irreducible k-points. The sums over the Fermi surface are at 300 K, without spin–orbit coupling. The plasma frequency is Drude's, unscreened. All electrons are taken to have one mean free path λ, which isn't calculated. Correlations that make electrons heavier are left out. The figures below failed a check, so they are only a guide, and aren't given as values.", "The plasma frequency is 0.33 eV in the ab plane and 0.19 along c, with a root mean square of 0.29. The root-mean-square velocity is 2.89 × 10⁵ m/s.", "The resistivity times λ is 1500 × 10⁻¹⁶ Ω m² in the ab plane and 4100 along c, with a harmonic mean of 1900. A product of over 999 isn't given as a value, since it is only rough, and the k-mesh's noise can make it far too low.", "With under 0.02 states per eV and atom at the Fermi level the sums are unsure, since the k-meshes may miss or misjudge such small pockets of carriers. The valence and conduction bands overlap by next to nothing, if at all, so the number of carriers depends strongly on the temperature.", "These figures aren't settled: between the two densest k-meshes that were used, the lowest, the middle and the highest plasma frequency differ by 0.02, 0.05 and 0.05 eV, and their root mean square by 15%.", "A plasma frequency under 0.2 eV may be mostly the k-mesh's noise.", "These figures fail our check of the slopes at some points, where the interpolated ones are about 15% too shallow.", "The remaining notes are on the crystal's structure and ground state.", "Learned potentials relaxed some other structures of this formula and put them higher, and DFT didn't calculate them, so one may still be lower.", "The ground state's bands, in r²SCAN+rVV10, touch or overlap only slightly, and that functional can close a real gap."]}, "run_times": {"this_property": ["r²SCAN+rVV10 single point with band energies, 9 runs (12 atoms, 98 k-points): from 18 s (bands at 32 k-points) to 2.7 min (bands at 1,117 k-points) on 16 vCPUs, summing to 9.3 min.", "BoltzTraP2, band interpolation and Boltzmann transport, 5 runs (12 atoms, 6 bands): from 2 s (61 irreducible k-points) to 10 s (1,117 irreducible k-points) on 4 vCPUs (Intel Xeon), summing to 22 s.", "Together these used 2.5 vCPU-hours."]}}